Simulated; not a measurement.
{"formula": "Cs3LiCr2Cl9", "space_group": "C2/m", "property": "magnetic ground state among collinear orders", "method": {"name": "r²SCAN+U+rVV10 (U = 1 eV on Cr)", "program": "dft", "known_error": "On oxides and halides with a U in our tests, it told rightly whether a magnet has a net moment or is an antiferromagnet in 158 of 184, missed measured ordered moments by 0.3 μB on average, and gave an order to 10 of 11 that really have none. Its competing phases and elements may have used any of our builds. Put on one zero, their energies agreed within 0.13 meV per atom in nine of ten, but about one magnetic run in fifty ended in another state."}, "notes": ["The moments are spins alone, and a site's is that within a sphere whose radius is about 0.4 of its atom's shortest bond.", "A label such as Cl1 counts that element's sites, in the structure's order.", "In our tests on five chlorides and bromides, the gap in r²SCAN with a U was up to 1.5 eV too narrow.", "With a U, an order of the d orbitals can distort a crystal far more than it really does."], "caution": "Some of these results are doubtful; see the notes after them.", "structure": {"cell": {"a": 12.29, "b": 7.055, "c": 8.692, "beta": 90.19}, "sites": [["Cs", "2a", 0, 0, 0], ["Cs", "4i", 0.3338, 0, 0.6602], ["Li", "2c", 0, 0, 0.5], ["Cr", "4i", 0.3328, 0, 0.1683], ["Cl", "2b", 0, 0.5, 0], ["Cl", "4e", 0.25, 0.25, 0], ["Cl", "4i", 0.1662, 0, 0.3269], ["Cl", "8j", 0.0881, 0.2612, 0.6793]], "relaxed_in": "r²SCAN+U+rVV10 (U = 1 eV on Cr)", "starting_structure": "a calculated one from the Alexandria database"}, "values": {"magnetic_order": "ferromagnetic", "kind_of_order_is_decided_in_this_method": false, "net_moment_μB_per_formula_unit": 7.0, "magnetisation_T": 0.22, "site_moments_μB": {"Cr": 3.13, "Cl1": -0.04}, "list_of_orders": [{"order": "parallel spins", "energy_meV_per_magnetic_atom": 0}, {"order": "spins opposed in none of the Cr–Cr pairs at 5.01 Å, none at 5.05 Å and 3/5 at 7.06 Å", "energy_meV_per_magnetic_atom": 1.1}, {"order": "spins opposed in half of the Cr–Cr pairs at 5.01 Å, none at 5.05 Å and 4/5 at 7.06 Å", "energy_meV_per_magnetic_atom": 2.0}, {"order": "spins opposed in half of the Cr–Cr pairs at 5.01 Å, none at 5.05 Å and 3/5 at 7.06 Å", "energy_meV_per_magnetic_atom": 2.1}, {"order": "spins opposed in all of the Cr–Cr pairs at 5.01 Å, all at 5.05 Å and none at 7.06 Å", "energy_meV_per_magnetic_atom": 163}]}, "ground_state": {"method": "r²SCAN+U+rVV10", "program": "dft", "energy_above_hull_meV_per_atom": 38}, "notes_on_the_results": {"notes": ["By their coarse meshes of k-points, the list's energies can be several meV off.", "The crystal's relaxation began in space group P-3m1 with 15 atoms in the primitive cell, and didn't keep that symmetry.", "The magnetic order is undecided, since the lowest states are too close to rank with confidence. The values are for one of them. The pairs that Cl bridges at over 140° are Cr–Cl–Cr at 5.01 Å (180°) and 5.05 Å (180°).", "This is the lowest state found from 13 collinear starts. The list's distances and energies, per Cr, are from rougher runs with fewer k-points, on the structure relaxed from parallel spins. In the rougher runs, an opposed order at +3.8 meV per Cr has a gap in r²SCAN+U+rVV10 that is 0.13 eV wider than parallel spins'. The list leaves out further states, from +3.8 up. In the list, the state at +163 is a metal.", "The electrons with a U may settle in several states, and this is the lowest that a search found in this cell. The orbitals with a U have less symmetry than the starting structure, and the atoms were free to follow. A run that starts from free atoms' orbitals, with high parallel spins, ends instead in a metal. That lies 3 meV per atom above the lowest state that a search of the orbitals finds, with both on a starting guess that a learned potential had relaxed and DFT hadn't."]}}